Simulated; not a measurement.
{"subject": "Diffusion of one Pt adatom on Ir(111) under 3% of biaxial tension", "series": ["Adatoms on Ir(111) under 3% of biaxial tension, in which the adatom changes", "Pt adatoms on Ir(111), under strain, in which the biaxial strain changes"], "substrate": "The cell has Ir₆₄ and one adatom, in 11.17 × 11.17 Å at 60°, and is 22.1 Å high. It was cut from the fcc crystal (a = 3.834 Å in r²SCAN+rVV10), with close-packed rows along x, and its lowest 32 atoms are held. The clean slab was relaxed in each semilocal method, also from one random shake, which found nothing lower by over 0.02 eV. No other reconstruction was tried, whatever the real face does.", "method": {"r²SCAN+rVV10": "Plane-wave PAW in the DFT code, with a cutoff of 570 eV (the middle of a smooth one), 3 × 3 k-points centred on Γ, Gaussian smearing of 0.15 eV extrapolated to zero, and a dipole correction. Sites and saddles were run without spin, unless a test of each found a lower magnetic state. Each site and saddle is converged to 0.03 eV/Å on DFT's own forces, and each saddle's DFT curvature along its path is negative or nearly zero, unless a doubt says otherwise. Forces had an SCF tolerance of 1e-6 eV an atom, which is looser than the default. Each energy had the default, and the program's search for lower electronic states.", "PBEsol": "Converged in the same way at its own lattice constant (-0.1%), with a cutoff of 420 eV. Its points began at r²SCAN+rVV10's, and it had no search of its own for other sites or paths.", "RPBE": "Converged in the same way at its own lattice constant (+1.4%), with a cutoff of 420 eV. Its points began at r²SCAN+rVV10's, and it had no search of its own for other sites or paths.", "search": "The learned potential PET-MAD-S v1.6.0, corrected to this case's 11 r²SCAN+rVV10 points, proposed the structures. From 6 unlike places it found 2 sites and traced 2 paths between sites, and 4 exchanges with one surface atom, of which DFT followed the lowest if it came within about 0.6 eV of the hops. Every energy here is DFT's, but which sites a saddle joins, and the stability of each point in other directions, rest on that corrected potential. An exchange that DFT didn't follow can still end far below the adatom's lowest site.", "left_out": "The energies have no zero-point or thermal part, and no spin–orbit coupling. The cell is neutral, and the surface has no defects but those named."}, "known_errors": ["No measurement on a strained, capped, alloyed or partly covered metal was compared. Against 87 measured barriers on flat faces, mostly of metals, r²SCAN+rVV10's median error is 26% (0.08 eV), more often too high than too low, which misses our mark of 20%. Between cases that share an adatom or a substrate and differ by over 0.1 eV, it has the right order in 169 of 186 pairs, with a mean error of 47% of the mean difference. The measurements have errors too, and those of different laboratories sometimes differ severalfold. On the 67 that all three have, the median errors are 25% in r²SCAN+rVV10, 26% in PBEsol and 19% in RPBE.", "Against 26 measured adsorption energies of metal atoms, nearly all on metals, r²SCAN+rVV10's median error is 26% (0.53 eV; always guessing the measured median gives 15%), and it binds too strongly in 21. That misses our mark of 10%.", "A harder search from other starts, begun on another potential, was made for 24 random cases of this sort. It changed none of 31 barriers by over 0.03 eV, and 2 more had a value in only one of the searches. Rearranged structures are only met by chance, and it met one over 0.1 eV below the usual search's lowest in 1 of those cases. In one its lowest site was 1.6 eV (20%) higher.", "In 15 random cases on flat metals, two more layers with a finer k-mesh and more vacuum changed barriers by a mean of 0.01 eV (2% of their mean size) and at most 0.03 eV, and adsorption energies by a mean of 0.04 eV (1% or less of their mean size) and at most 0.14 eV. In 1 case the larger cell gave no barrier. In one more the two cells' lowest sites were unlike structures, 2.8 eV apart.", "In 11 random cases on flat metals, a wider cell changed barriers by a mean of 0.01 eV (3% of their mean size) and at most 0.07 eV, and adsorption energies by a mean of 0.04 eV (1% of their mean size) and at most 0.11 eV. In one more the two cells' lowest sites were unlike structures, 1.1 eV apart."], "meanings": "An adsorption energy is from the clean slab and the free atom, and is negative where the atom binds. A barrier for hopping is the highest saddle on the lowest route that was found from the adatom's lowest site to a copy of it, less that site's energy. A structure counts as rearranged, and not as a site, if an atom of the slab has left its place, or if the adatom lies over 2 Å below where it would touch the slab from above (by covalent radii).", "doubts": ["Some of these results are doubtful; see the notes after them."], "energies_eV": {"barrier for hopping, in the easiest direction": {"r²SCAN+rVV10": 0.335, "PBEsol": 0.331, "RPBE": 0.282}, "adsorption energy": {"r²SCAN+rVV10": -5.365, "PBEsol": -5.605, "RPBE": -4.399}}, "agreement_between_methods": ["The barrier for hopping spans 0.053 eV among these 3 methods, or 17% of their mean size.", "The adsorption energy spans 1.206 eV among these 3 methods, or 24% of their mean size.", "They agree on the sign of each energy that more than one of them gives."], "rates_per_second": {"about": "At 25, 100, 250 and 400 °C, for crossing one copy of that saddle from the site that its barrier counts from, by transition-state theory with no tunnelling or recrossing. Every method takes r²SCAN+rVV10's prefactors, which treat the adatom alone, on a held slab, as a quantum harmonic oscillator. The prefactors haven't been checked against measurements, and an error of 0.1 eV in a barrier changes a rate 49-fold at 25 °C and 5.6-fold at 400 °C.", "hopping, in the easiest direction": {"prefactor": "2.3e12, 2.3e12, 2.3e12, 2.3e12 (from vibrations of 2.7, 2.7 and 4.0 THz at the site, and 3.0 and 4.3 THz across the saddle)", "r²SCAN+rVV10": "5.1e6, 7.0e7, 1.4e9, 7.2e9", "PBEsol": "5.9e6, 7.9e7, 1.5e9, 7.8e9", "RPBE": "4.0e7, 3.6e8, 4.5e9, 1.8e10", "fastest_over_slowest": "7.9, 5.2, 3.2, 2.5"}}, "routes_in_r²SCAN+rVV10": {"barrier for hopping, in the easiest direction": "Routes of this height span the whole plane. On the corrected potential one of them has 2 moves, of 1.6 and 1.6 Å, and advances by (2.8, 0.0) Å."}, "sites_and_saddles_in_r²SCAN+rVV10": {"lowest site": {"place": "an hcp hollow (above an atom of the second layer)", "nearest_neighbours_A": "3 Ir at 2.50", "height_over_the_clean_slab's_outermost_atom_A": 1.72, "most_displaced_atom_of_the_slab": "Ir, by 0.25 Å", "adatom's_Bader_charge_e": -0.18, "adatom's_Hirshfeld_moment_muB": 0.0, "change_in_the_work_function_eV": -0.29, "atoms_around_the_adatom_A": "Pt 0.00 0.00 0.00; Ir 1.60 0.93 -1.68; Ir -1.61 0.93 -1.68; Ir 0.00 -1.85 -1.68; Ir 0.00 3.23 -1.72; Ir 2.80 -1.62 -1.72; Ir -2.80 -1.62 -1.72; Ir 0.00 0.00 -3.80"}, "saddle of the hop": {"energy_over_the_lowest_site_eV": 0.335, "place": "a bridge", "nearest_neighbours_A": "2 Ir at 2.47", "height_over_the_clean_slab's_outermost_atom_A": 1.93, "most_displaced_atom_of_the_slab": "Ir, by 0.18 Å", "adatom's_Bader_charge_e": -0.18, "adatom's_Hirshfeld_moment_muB": 0.0, "change_in_the_work_function_eV": -0.32, "adatom's_rough_share_of_the_motion_along_the_path": 0.95, "atoms_around_the_adatom_A": "Pt 0.00 0.00 0.00; Ir -1.57 0.02 -1.91; Ir 1.57 0.02 -1.91; Ir 0.00 2.37 -1.90; Ir 0.00 -2.43 -1.90; Ir 0.00 -0.82 -4.05; Ir -2.82 2.43 -1.93; Ir 2.82 2.43 -1.93"}, "other site 1": {"energy_over_the_lowest_site_eV": 0.104, "place": "an fcc hollow (above no atom of the second layer)", "nearest_neighbours_A": "3 Ir at 2.55", "height_over_the_clean_slab's_outermost_atom_A": 1.95, "most_displaced_atom_of_the_slab": "Ir, by 0.10 Å", "adatom's_Bader_charge_e": -0.18, "adatom's_Hirshfeld_moment_muB": 0.0, "change_in_the_work_function_eV": -0.35, "atoms_around_the_adatom_A": "Pt 0.00 0.00 0.00; Ir 0.00 1.70 -1.91; Ir -1.47 -0.85 -1.91; Ir 1.47 -0.85 -1.91; Ir -2.81 1.62 -1.95; Ir 2.82 1.62 -1.95; Ir 0.00 -3.25 -1.95"}}, "clean_surface": {"work_function_eV": {"r²SCAN+rVV10": 5.58, "PBEsol": 5.58, "RPBE": 5.31}, "top_layer's_d_band_centre_from_the_Fermi_level_eV": {"r²SCAN+rVV10": {"Ir": -2.11}}}, "free_atom": {"moment_muB": {"r²SCAN+rVV10": 2.0, "PBEsol": 2.0, "RPBE": 2.0}, "has_fractional_occupations_in": ["PBEsol"]}, "notes_on_the_results": {"doubts": ["For the lowest site and clean slab, the program warned in r²SCAN+rVV10 that it couldn't rule out a lower magnetic state."]}, "run_times": ["r²SCAN+rVV10 relaxation of a bulk metal in the DFT code (1 atoms): 12 s on 8 vCPUs (AMD EPYC).", "r²SCAN+rVV10 relaxation of a clean slab (64 atoms): 1,536 s on 16 vCPUs (AMD EPYC).", "search for sites and paths on the learned potential PET-MAD-S v1.6.0 (65 atoms): 204 s on 8 vCPUs (AMD EPYC).", "r²SCAN+rVV10 single points that steer the search in the DFT code, 2 runs (65 atoms): 17 to 22 s each on one H100.", "search for sites and paths on the learned potential PET-MAD-S v1.6.0, corrected to the DFT points so far, 2 runs (65 atoms): 113 to 129 s each on 8 vCPUs (Intel Xeon).", "r²SCAN+rVV10 points that settle a minimum, and its search for lower states, in the DFT code, 2 runs (65 atoms): 86 to 103 s each on one H100.", "r²SCAN+rVV10 points that settle a saddle, and its search for lower states, in the DFT code (65 atoms): 101 s on one H100.", "r²SCAN+rVV10 single point of a clean slab, with the search for lower states, in the DFT code (64 atoms): 1,918 s on 16 vCPUs (AMD EPYC).", "r²SCAN+rVV10 states of a free atom in the DFT code (1 atoms): 323 s on 8 vCPUs (AMD EPYC).", "r²SCAN+rVV10 single points for the adatom's vibrations in the DFT code, 2 runs (65 atoms): 27 to 32 s each on one H100.", "PBEsol relaxation of a bulk metal in the DFT code (1 atoms): 8 s on 8 vCPUs (AMD EPYC).", "PBEsol relaxation of a clean slab, 2 runs (64 atoms): 31 to 335 s each on 16 vCPUs (AMD EPYC).", "PBEsol single point of a clean slab, with the search for lower states, in the DFT code (64 atoms): 379 s on 16 vCPUs (AMD EPYC).", "PBEsol states of a free atom in the DFT code (1 atoms): 16 s on 8 vCPUs (AMD EPYC).", "PBEsol points that settle a minimum, and its search for lower states, in the DFT code, 2 runs (65 atoms): 26 to 34 s each on one H100.", "PBEsol points that settle a saddle, and its search for lower states, in the DFT code (65 atoms): 34 s on one H100.", "RPBE relaxation of a bulk metal in the DFT code (1 atoms): 9 s on 8 vCPUs (AMD EPYC).", "RPBE relaxation of a clean slab, 2 runs (64 atoms): 33 to 1,202 s each on 16 vCPUs (AMD EPYC, Intel Xeon).", "RPBE single point of a clean slab, with the search for lower states, in the DFT code (64 atoms): 307 s on 16 vCPUs (AMD EPYC).", "RPBE states of a free atom in the DFT code (1 atoms): 24 s on 8 vCPUs (AMD EPYC).", "RPBE points that settle a minimum, and its search for lower states, in the DFT code, 2 runs (65 atoms): 30 to 31 s each on one H100.", "RPBE points that settle a saddle, and its search for lower states, in the DFT code (65 atoms): 39 s on one H100."]}